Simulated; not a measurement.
{"formula": "Ni2RhGa", "space_group": "P4/mmm", "property": "electric field gradients and quadrupole couplings", "method": {"name": "r²SCAN", "program": "our DFT code", "known_error": "In our tests on 74 crystals, none a known magnet or with a U, 83 quadrupole couplings lay typically 10% from the measured ones, but small ones can be far off, and in four salts with nearly degenerate d orbitals Fe's Mössbauer splittings were mostly 1.6 to 3 times too large."}, "notes": ["The gradients are for atoms at rest. Vzz is the tensor's principal value of largest size. A coupling is the size of eQVzz/h, for the isotope's tabulated quadrupole moment Q (Stone, IAEA, INDC(NDS)-0833, 2021).", "The gradient at Ni is less sure than the known error says. In our repeats of gradients over 0.3 × 10²¹ V/m² that passed our other checks, our DFT code's and VASP's sizes differed by over a quarter at 17 of 48 sites of Ni and 12 of 44 of Ir, against 4% of all others.", "The gradients are those of the magnetic state, whose order, uneven filling of the orbitals or slight distortion can give a site a gradient or an asymmetry that the structure's symmetry forbids. Where it makes a site's atoms differ, the largest is given. An NQR line leaves out the hyperfine field of that order, which would split it.", "The remaining notes are on the crystal's structure and ground state.", "r²SCAN can give a metal moments that are too large, or that the real one lacks, and can choose the wrong order."], "caution": "Some of these results are doubtful; see the notes after them.", "values": {"sites": {"Ni": {"Vzz_1e21_V_per_m2": 1.98, "asymmetry": 0.29, "isotope": "61Ni", "quadrupole_coupling_size_MHz": 7.75, "highest_NQR_line_MHz": 3.93}, "Rh": {"Vzz_1e21_V_per_m2": -6.15, "asymmetry": 0.0}, "Ga": {"Vzz_1e21_V_per_m2": 2.93, "asymmetry": 0.0, "Vzz_axis": "along c", "isotope": "69Ga", "quadrupole_coupling_size_MHz": 12.1, "highest_NQR_line_MHz": 6.05}}}, "structure": {"cell": {"a": 3.566, "c": 3.817}, "sites": [["Ni", "2e", 0, 0.5, 0.5], ["Rh", "1a", 0, 0, 0], ["Ga", "1c", 0.5, 0.5, 0]], "relaxed_in": "r²SCAN", "starting_structure": "a calculated one from the Alexandria database"}, "ground_state": {"method": "r²SCAN", "program": "our DFT code", "energy_above_hull_meV_per_atom": 69, "magnetic_order": "ferromagnetic"}, "notes_on_the_results": {"notes": ["By Löwdin's projections, Ga's p orbital along the axis of Vzz holds 0.86 electrons, and the two across it 0.81 each on average. These counts move charge from anions to cations, so they compare only between sites with like neighbours, and to about 0.03 electron. In our tests an imbalance of under 0.2 electron followed the gradient poorly.", "At Ni and Rh, a coarser mesh of k-points may change the gradient by up to a quarter, or by 0.04 × 10²¹ V/m² where it is small."]}, "run_times": {"this_property": ["Our DFT code, r²SCAN single point with electric field gradients, 2 runs (4 atoms, spin-polarised): 66 s (7,680 k-points) and 3.8 min (20,328 k-points) on 16 vCPUs (Intel Xeon).", "Our DFT code, r²SCAN single point (4 atoms, 4,056 k-points, spin-polarised): 2.1 min on 4 vCPUs (Intel Xeon).", "Together these used 87 vCPU-minutes."]}}